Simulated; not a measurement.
{"formula": "Ca3AcTi4O12", "space_group": "Pm", "property": "band gap", "method": {"name": "HSE06, without phonons or spin–orbit coupling", "program": "dft", "known_error": "In our tests HSE06 and r²SCAN disagreed on which magnets are half-metals, as on Co₂MnSi and Co₂FeSi, and we have no test of one spin's gap against measurement."}, "notes": ["HSE06 exaggerates a metal's splitting of the spins, and can make a half-metal of one that really has no such gap, or no moments.", "The calculation keeps the crystal's symmetry, so it could miss a gap that needs orbitals or charges to order, or atoms to pair.", "The remaining notes are on the crystal's structure and ground state.", "r²SCAN+U can choose the wrong magnetic order, or give one to a crystal that really has none."], "caution": "The crystal's structure or ground state is in some doubt; see the notes after the results.", "structure": {"cell": {"a": 5.464, "b": 7.781, "c": 5.497, "beta": 90.12}, "sites": [["Ca", "1a", 0, 0, 0], ["Ca", "1a", 0.4892, 0, 0.5081], ["Ca", "1b", 0.4984, 0.5, 0.5718], ["Ac", "1b", 0.9903, 0.5, 0.0591], ["Ti", "2c", 0.4951, 0.2422, 0.0397], ["Ti", "2c", 0.9931, 0.243, 0.538], ["O", "1a", 0.5662, 0, 0.0727], ["O", "1a", 0.9237, 0, 0.5413], ["O", "1b", 0.063, 0.5, 0.5456], ["O", "1b", 0.449, 0.5, 0.0117], ["O", "2c", 0.2049, 0.2165, 0.251], ["O", "2c", 0.2772, 0.2084, 0.7576], ["O", "2c", 0.7052, 0.2907, 0.3282], ["O", "2c", 0.7777, 0.2677, 0.8234]], "relaxed_in": "r²SCAN+U (U = 1.4 eV on Ti)", "starting_structure": "a guess, made by putting other elements into another crystal's structure, and relaxing or resizing it with learned potentials"}, "values": {"band_gap_eV": 0.0, "gap_of_one_spin_eV": 4.36, "sizes_of_the_largest_moments_within_atomic_spheres_μB": {"Ti": 0.18}}, "ground_state": {"method": "r²SCAN+U", "program": "dft", "energy_above_hull_meV_per_atom": 5, "band_gap_eV": 0.0, "band_gap_with_spin_orbit_eV": 0.0, "magnetic_order": "ferromagnetic", "kind_of_order_is_decided_in_this_method": false}, "notes_on_the_results": {"notes": ["It is a half-metal in HSE06: the minority spin has a gap of 4.36 eV, with the Fermi level about 4.3 eV above the gap's lower edge.", "In r²SCAN+U it is a half-metal too.", "The remaining notes are on the crystal's structure and ground state.", "The magnetic order is undecided, since the lowest states are too close to rank with confidence.", "The ground state's Fermi level lies about 0.7 eV above a gap of about 2.7 eV, with 1 electron between them for every 20 atoms.", "The crystal comes out as a metal with its U, which suits insulators: a U favours moments, and an order of charges or orbitals that would open a gap can be missed."]}, "run_times": {"this_property": ["HSE06 single point with band energies, 2 runs (20 atoms, 60 k-points, bands at 11 k-points, spin-polarised): 2.1 to 3.0 min each on 32 vCPUs (Intel Xeon).", "PBEsol+U single point, 2 runs (20 atoms, 12 k-points, spin-polarised): 24 to 34 s each on 4 vCPUs (Intel Xeon).", "PBEsol+U search for the lowest filling of the orbitals (20 atoms, 12 k-points, spin-polarised, light settings): 1.8 min on 4 vCPUs (Intel Xeon).", "Together these used 2.9 vCPU-hours."]}}